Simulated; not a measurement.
{"film": "amorphous In–Ga–Zn oxide (In:Ga:Zn = 2:1:2)", "defect": "an oxygen vacancy", "method": "Plane-wave PAW DFT in VASP 6.6.1, with the potentials In_d, Ga_d_GW, Zn, O and H, at 450 eV, in a periodic amorphous cell of about 72 metal atoms, made self-consistent at the one k-point (¼, ¼, ¼). Each run begins with a rough one in PBEsol, which in a charged cell gives a BRMIX warning, as it starts from neutral atoms. Every run is a single point at a structure that r²SCAN relaxed in our DFT code, in a cell that a learned potential had quenched. A defect's structure is a minimum from a search about one site. It needn't be the lowest there, nor its charge the stable one. The cell has one defect for about 100 O, and a uniform background cancels any charge. Its O are matched to the perfect film's by the least movement, which also names any vacant site, and a distance from the defect is from the nearest of that site and its H. The O K edge is the absorption of X-rays by one O's 1s electron, in the dipole approximation, as the mean of three polarisations. The cell is made self-consistent, without spin, with a whole 1s electron or half of one taken from that O and from the cell, in the meta-GGA r²SCAN or LAK. With that density held, the empty levels are found at four special k-points. A line's energy is its level, plus the cost in total energy of the whole hole in the same functional, plus one constant for each method, which puts crystalline ZnO's highest peak at 537.6 eV, the median of seven published spectra, which span 1.1 eV. Lines are Gaussians, 1 eV wide at half height, and there are no vibrations or excitations of a second electron. Everything is for 528 to 548 eV. The edge is where the cross-section first reaches 0.25 Mb, the mean energy is weighted by it, and a peak is a maximum that stands out by 3% of the highest. An initial-state shift is the depth of r²SCAN's 1s level with no hole, less the mean in the perfect cell. For that, the levels of the half of the atoms that lie furthest from the defect are aligned with the perfect cell's. The O is the hydroxyl's, or at a vacancy the one within 4 Å whose level the vacancy changes most, up or down. It's compared with the O at the same site of the perfect film. A film's spectrum would be the mean over all its O. In, Ga and Zn count as bonded to O within 2.65, 2.35 and 2.5 Å, and to H within 2.45, 2.2 and 2.25, and H to O within 1.3.", "film's_making": "The film is modelled by 7 cubic, periodic and stoichiometric cells of 161 atoms, with no surface and no hydrogen of their own. A learned potential cooled each from a melt, at 10 K/ps from 1,900 to 700 K, at no pressure. 1 more of this film's cells was dropped for beginning to crystallise. r²SCAN relaxed the cells to zero pressure, though a cube keeps a shear stress of about 1 GPa, and aged them: it put a vacancy (neutral, and +2) or a proton at each O, or a hydride beside each metal atom, relaxed, undid that and relaxed again, and kept any form that was over 0.04 eV lower with no O–O or metal–metal bond. A wider search can still find lower ones. A sputtered or ALD film isn't made so, and its structure may differ.", "known_errors": "At three sites in r²SCAN with a whole hole, a 3×3×3 mesh in place of the four k-points changed the cross-section by 1% on average, and moved the edge and peaks by at most 0.1 eV, though a faint peak can come or go. No larger cell was tried, and no second code has repeated a spectrum.", "lab_check": "Six measured peaks of crystalline β-Ga₂O₃, In₂O₃ and Mg(OH)₂ were compared with our nearest ones. On the scale that we had fixed beforehand, from the highest peaks of ZnO and MgO, r²SCAN's with a whole hole were 1.0 eV off on average, or 30% of the peaks' spacing, which misses our bar of 15%. That matched different peaks of MgO, so after seeing the spectra we set the scale here on ZnO alone. On it the miss is 0.5 eV (15%) with a whole hole in either functional, which is no fresh test. Half a hole does as well on the oxides, but gives no separate first peak in the hydroxide. The heights weren't checked, and we found no measured spectrum of a film like these or of a defect.", "series": "O K edges: oxygen vacancies in amorphous In–Ga–Zn oxide (In:Ga:Zn = 2:1:2)", "cell": {"name": "cell 2, site 93", "atoms_with_no_defect": "In28 Ga14 Zn28 O91", "side_Å": 12.71, "film's_density_g/cm³": 6.03}, "charge": "0", "metals_about_the_vacant_site_in_the_perfect_film": "In2GaZn", "atoms_within_4_Å_of_the_defect_or_described_below,_by_their_numbers_in_this_cell,_xyz_in_Å": "the vacant site: 0.00 0.00 0.00; Zn 44: 1.51 -0.18 0.12; In 24: -0.99 -0.57 1.47; Ga 28: -0.60 -2.08 -1.23; O 128: -2.01 -1.50 -0.29; In 6: -1.14 2.26 -0.37; O 113: 0.64 -1.34 -2.34; O 109: -2.48 1.02 0.96; O 93: 0.54 2.21 -1.87; Zn 59: 0.93 0.48 -2.91; O 149: -0.24 0.84 2.98; O 102: 2.83 -0.06 -1.39; O 83: 0.43 3.05 0.87; O 118: 2.66 -0.12 1.78; O 132: -2.36 1.26 -1.85; O 122: 0.19 -3.28 -0.04; In 13: -3.46 -0.08 -0.71; O 98: 0.06 -2.04 3.04; Ga 36: 2.10 2.93 -1.22; O 139: 3.27 2.15 -0.04; Zn 61: 0.51 2.71 2.87", "about_this_form": ["In r²SCAN this form's highest filled level lies 0.3 to 0.7 eV under the conduction edge. "], "O": "atom 139", "is": "the most changed O within 4 Å", "neighbours_(and_how_many_O_each_metal_has)": "Ga at 1.83 Å (4 O), Ga at 1.95 Å (5 O), In at 2.21 Å (6 O)", "from_the_defect_Å": 3.92, "in_the_perfect_film": "Ga at 1.86 Å (4 O), Ga at 2.04 Å (5 O), Zn at 2.12 Å (4 O), In at 2.24 Å (6 O)", "moved_from_there_Å": 0.25, "initial-state_shift_in_r²SCAN_eV": -0.26, "of_which_the_change_from_the_perfect_film_eV": -0.44, "absorption_in_the_perfect_film": {"cross-section_in_Mb_at_every_0.5_eV_from_528_eV": {"r²SCAN, whole hole": "0.00 0.00 0.00 0.00 0.00 0.00 0.01 0.04 0.11 0.21 0.42 0.77 1.09 1.31 1.34 1.10 0.87 0.82 0.78 0.75 0.69 0.53 0.47 0.48 0.48 0.48 0.46 0.49 0.51 0.46 0.45 0.47 0.44 0.41 0.40 0.37 0.34 0.35 0.37 0.36 0.33", "r²SCAN, half a hole": "0.00 0.00 0.00 0.00 0.00 0.02 0.04 0.08 0.14 0.24 0.42 0.60 0.82 1.13 1.36 1.28 1.14 1.07 1.03 1.03 0.86 0.68 0.63 0.61 0.61 0.59 0.62 0.64 0.58 0.56 0.58 0.57 0.52 0.50 0.46 0.42 0.41 0.43 0.43 0.40 0.37", "LAK, whole hole": "0.00 0.00 0.00 0.00 0.00 0.00 0.02 0.05 0.11 0.21 0.42 0.75 1.05 1.29 1.32 1.08 0.86 0.81 0.74 0.70 0.66 0.52 0.45 0.46 0.45 0.46 0.44 0.47 0.49 0.46 0.45 0.46 0.44 0.40 0.39 0.36 0.33 0.33 0.35 0.35 0.33"}, "peaks_in_eV_(and_Mb)": {"r²SCAN, whole hole": "534.8 (1.37), 541.8 (0.51)", "r²SCAN, half a hole": "535.1 (1.37), 541.3 (0.64)", "LAK, whole hole": "534.8 (1.35), 541.9 (0.49)"}, "edge_eV": {"r²SCAN, whole hole": 532.63, "r²SCAN, half a hole": 532.54, "LAK, whole hole": 532.63}, "mean_energy_eV": {"r²SCAN, whole hole": 538.7, "r²SCAN, half a hole": 538.98, "LAK, whole hole": 538.69}}, "absorption_with_the_defect": {"cross-section_in_Mb_at_every_0.5_eV_from_528_eV": {"r²SCAN, whole hole": "0.00 0.00 0.00 0.00 0.00 0.01 0.03 0.08 0.16 0.28 0.49 0.78 1.13 1.24 1.07 0.89 0.76 0.68 0.73 0.75 0.61 0.54 0.56 0.56 0.57 0.56 0.54 0.54 0.52 0.47 0.45 0.41 0.37 0.38 0.37 0.38 0.37 0.35 0.36 0.36 0.37", "r²SCAN, half a hole": "0.00 0.00 0.00 0.00 0.01 0.03 0.07 0.12 0.20 0.31 0.42 0.63 0.92 1.11 1.14 1.07 0.95 0.91 0.95 0.85 0.72 0.71 0.70 0.69 0.69 0.67 0.68 0.68 0.64 0.60 0.56 0.50 0.47 0.45 0.45 0.44 0.42 0.42 0.41 0.42 0.42", "LAK, whole hole": "0.00 0.00 0.00 0.00 0.00 0.01 0.04 0.08 0.16 0.28 0.47 0.74 1.10 1.21 1.05 0.87 0.74 0.65 0.69 0.72 0.60 0.52 0.54 0.54 0.54 0.53 0.51 0.53 0.51 0.47 0.44 0.41 0.38 0.37 0.37 0.37 0.35 0.34 0.36 0.36 0.37"}, "peaks_in_eV_(and_Mb)": {"r²SCAN, whole hole": "534.4 (1.25), 537.3 (0.76)", "r²SCAN, half a hole": "534.8 (1.15), 537.0 (0.95)", "LAK, whole hole": "534.4 (1.22), 537.3 (0.73)"}, "edge_eV": {"r²SCAN, whole hole": 532.39, "r²SCAN, half a hole": 532.23, "LAK, whole hole": 532.39}, "mean_energy_eV": {"r²SCAN, whole hole": 538.75, "r²SCAN, half a hole": 539.02, "LAK, whole hole": 538.76}}, "change_from_the_perfect_film_eV": {"edge": {"r²SCAN, whole hole": -0.23, "r²SCAN, half a hole": -0.31, "LAK, whole hole": -0.24}, "mean energy": {"r²SCAN, whole hole": 0.06, "r²SCAN, half a hole": 0.04, "LAK, whole hole": 0.07}}, "run_times": ["r²SCAN ground state, with core levels and field gradients, in VASP, 2 runs (160 to 161 atoms): 382 to 639 s each on 16 vCPUs (AMD EPYC, Intel Xeon).", "r²SCAN single point with a core hole, and its absorption at that density, in VASP, 2 runs (160 to 161 atoms): 1,369 to 1,754 s each on 16 vCPUs (AMD EPYC, Intel Xeon).", "r²SCAN single point with half a core hole, and its absorption at that density, in VASP, 2 runs (160 to 161 atoms): 1,910 to 2,258 s each on 16 vCPUs (AMD EPYC).", "LAK single point with a core hole, and its absorption at that density, in VASP, 2 runs (160 to 161 atoms): 2,168 to 2,580 s each on 16 vCPUs (AMD EPYC).", "LAK ground state, with core levels and field gradients, in VASP, 2 runs (160 to 161 atoms): 600 to 633 s each on 16 vCPUs (Intel Xeon)."]}